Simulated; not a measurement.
{"formula": "SrCl2", "space_group": "Fm-3m", "property": "the optical frequencies, with the atoms that move in each", "method": {"name": "lattice dynamics at Γ, starting from the crystal as relaxed in RPBE", "program": "our DFT code", "run_in": "RPBE", "as_run": ["Our DFT code calculated the vibrations at Γ by perturbation theory in RPBE, for the relaxed crystal."], "in_general": "The harmonic frequencies at the zone centre of the primitive cell are calculated in the ground state's own method and magnetic order, for a metal or an insulator. They leave out the longitudinal shift, anharmonicity and the rest of the zone, so they can't show that a crystal is stable. Against 15 or more crystals' measurements, r²SCAN's and HSE06's highest frequency was typically 2 or 3% off, more if soft. Our DFT code gives the force constants, or VASP the forces on displaced atoms, from which our own scripts take them. The scripts impose the crystal's symmetry and the acoustic sum rule, and find the modes."}, "notes": ["Our DFT code calculated the vibrations at Γ by perturbation theory in RPBE, for the relaxed crystal."], "values": {"lowest_optical_vibration_at_Γ_in_cm⁻¹": 107, "highest_vibration_at_Γ_without_the_longitudinal_shift_in_cm⁻¹": 159}, "structure": {"cell": {"a": 7.182}, "sites": [["Sr", "4a", 0, 0, 0], ["Cl", "8c", 0.25, 0.25, 0.25]], "relaxed_in": "RPBE", "starting_structure": "a measured one from the Crystallography Open Database"}, "notes_on_the_results": {"notes": ["Optical vibrations at Γ in cm⁻¹, each with the element that has the largest share of its kinetic energy: 107 (×3, 55% Cl), 159 (×3, 100% Cl). In a polar crystal these are the transverse frequencies.", "Each element's frequency in cm⁻¹, if one of its atoms moved in every primitive cell, all in step, with the other atoms held, as a root mean square over sites and directions: Sr 72 and Cl 126. The root mean square of all the frequencies at Γ, with the three acoustic ones as zero, is 111 cm⁻¹."]}, "run_times": {"this_calculation": ["Our DFT code, RPBE DFPT Γ-point phonons with their ground state (3 atoms, 5×5×5 k-mesh): 12 s on 4 vCPUs (Intel Xeon)."]}}